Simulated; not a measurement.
{"formula": "CaLa4Sn15", "space_group": "P4/mmm", "property": "optical response and colour of a metal", "method": {"name": "r²SCAN", "program": "dft", "known_error": "In our tests on 21 metals, its reflectance near 633 nm missed the measured one by 4 percentage points in the median, but by 19 to 28 in copper, TiN and AuAl₂, and in an earlier test by 38 in VN."}, "notes": ["The spectrum is that of independent particles, without local fields or spin–orbit coupling. The free electrons' damping isn't calculated, but taken as 0.1 eV. The transitions between bands are smeared by 0.1 eV, and their lifetimes, which would smooth peaks and dips, are left out.", "A reflectance is a flat surface's at normal incidence, and the colour is that of its mirror reflection in daylight. They and ε are means over polarisations. The film is free-standing and has that mean ε, and the sunlight is AM1.5G. The sphere is far smaller than the wavelength, and a value for a range is a mean over photon energy.", "r²SCAN misplaces the f levels of La, so the transitions from or to them are unreliable.", "The lowest plasmon is taken as the first energy at which ε₁ rises through zero with an ε₂ under 2, or under 5 if that zero is sharp. The strongest peak of energy loss can lie far higher. Over 8 eV ε₁ often grazes zero, so the plasmon can be many eV wide, and another zero could have counted. Its energy hasn't been tested against measurement.", "The remaining notes are on the crystal's structure and ground state.", "r²SCAN puts grey tin, the reference for Sn, about 0.1 eV per atom too far below white tin, the metal (against the real difference in Mehl et al., arXiv:2010.07168). So a metal's formation energy can be about 0.1 eV too high for each Sn atom, as our fit to measured intermetallics also finds, with a wide scatter. That changes its energy above the hull only where elemental Sn is a competing phase."], "values": {"unscreened_plasma_energy_of_free_electrons_eV": 6.17, "polarisation_of_plasmon_and_onset": "none, as they are those of the mean ε", "lowest_plasmon_eV": 13.41, "interband_onset_eV": null, "reflectance_percent": {"450 nm": 68, "550 nm": 73, "633 nm": 74, "650 nm": 75}, "permittivity_at_633_nm": {"ε1": -19, "ε2": 22}, "interband_ε2": {"0.5 eV": 76, "0.75 eV": 53, "1 eV": 59, "1.25 eV": 42, "1.5 eV": 33, "2 eV": 20, "3 eV": 11, "5 eV": 6.0}, "plasmonic_quality_−ε1/ε2_at_633_nm": 0.88, "colour_CIELAB": {"L*": 88, "a*": 0, "b*": 3, "C*": 3}, "sunlight_absorbed_by_an_opaque_piece_percent": 24, "daylight_through_a_10_nm_film_percent": 20, "width_of_hyperbolic_range_eV": 0.0, "absorption_of_a_small_sphere_in_water_um2_per_um3": {"400 to 700 nm": 13, "700 to 1350 nm": 2.5}, "mean_interband_ε2_from_800_to_2500_nm": 50}, "structure": {"cell": {"a": 4.781, "c": 24.009}, "sites": [["Ca", "1a", 0, 0, 0], ["La", "2g", 0, 0, 0.1997], ["La", "2g", 0, 0, 0.3993], ["Sn", "1c", 0.5, 0.5, 0], ["Sn", "2e", 0, 0.5, 0.5], ["Sn", "2h", 0.5, 0.5, 0.1977], ["Sn", "2h", 0.5, 0.5, 0.3997], ["Sn", "4i", 0, 0.5, 0.0971], ["Sn", "4i", 0, 0.5, 0.2991]], "relaxed_in": "r²SCAN", "starting_structure": "a calculated one from the Alexandria database"}, "ground_state": {"method": "r²SCAN", "program": "dft", "energy_above_hull_meV_per_atom": 13, "magnetic_order": "none"}, "notes_on_the_results": {"notes": ["The free electrons' plasma energy is 6.17 eV (6.1 across c and 6.3 along c). With the transitions between bands, the lowest plasmon lies at 13.41 eV, where the mean ε₁ rises through zero and ε₂, with the free electrons' part, is 0.22.", "The mean ε₂ of the transitions between bands is already over 1 at 0.3 eV, the lowest energy that is looked at, so no onset is given. A clear window, in which it stays under 1 just above the plasmon, is looked for only where the plasmon lies under 5 eV.", "The absorption of a small sphere of it in water has no strong, clear peak between 0.5 and 5 eV, but rises to 89 μm² per μm³ by 5 eV. The sphere's plasmon needs ε₁ near −3.5 and a small ε₂."]}, "run_times": {"this_property": ["r²SCAN single point with independent-particle optics (20 atoms, 128 k-points, 64-point k-mesh for the optics, 336 bands, k·p interpolation between the k-points): 16 min on 4 vCPUs (AMD EPYC)."]}}